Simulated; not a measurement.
{"formula": "Fr3LaNb2O8", "space_group": "P-3m1", "property": "refractive index and optical absorption", "method": {"name": "r²SCAN by independent particles, moved to HSE06's gap, without excitons, local fields, phonons or spin–orbit coupling", "program": "dft", "known_error": "In our tests on 54 crystals with direct gaps over 1.2 eV, it missed the refractive index measured below the gap by 3% on average, while Abbe numbers were about a quarter too high, and absorption near the edge was often only half the measured."}, "notes": ["r²SCAN misplaces the f levels of La, so the transitions from or to them are unreliable.", "The onsets share the error of HSE06's gap. In our tests on 35 oxides of early transition metals to which it gave over 4 eV, HSE06's gap was always wider than the measured one, mostly an edge of absorption, by 1.0 eV on average.", "The remaining notes are on the crystal's structure and ground state.", "Nearly all the compounds of Fr from which the hull is built are copies of like elements' compounds, so a missing competing phase is likelier than usual.", "In a wide-gap oxide of Ti, V, Nb, Ta, Mo or W, the gap in r²SCAN is typically 0 to 15% below the measured edge of absorption, by our tests."], "caution": "Some of these results are doubtful; see the notes after them.", "structure": {"cell": {"a": 6.509, "c": 8.586}, "sites": [["Fr", "1a", 0, 0, 0], ["Fr", "2d", "1/3", "2/3", 0.2817], ["La", "1b", 0, 0, 0.5], ["Nb", "2d", "1/3", "2/3", 0.7338], ["O", "2d", "1/3", "2/3", 0.9428], ["O", "6i", 0.1758, 0.8242, 0.6636]], "relaxed_in": "r²SCAN", "starting_structure": "a guess, made by putting other elements into another crystal's structure, with its cell estimated from like compounds, by learned potentials and a fit to DFT's volumes"}, "values": {"refractive_index_at_long_wavelengths": 1.83, "electronic_permittivity": 3.37, "refractive_index_at_589_nm": 1.87, "refractive_index_at_589_nm_by_polarisation": {"across c": 1.86, "along c": 1.88}, "birefringence_at_long_wavelengths": 0.024, "birefringence_at_589_nm": 0.025, "abbe_number": 38, "onset_of_direct_absorption_at_1_per_μm_eV": 5.89, "onset_above_band_gap_eV": 0.25, "onset_of_direct_absorption_at_10_per_μm_eV": 6.22, "direct_absorption_at_589_nm_per_μm": 0, "efficiency_of_an_ideal_solar_cell_0.5_μm_thick_by_direct_absorption_percent": 0.0}, "ground_state": {"method": "r²SCAN", "program": "dft", "energy_above_hull_meV_per_atom": 6, "magnetic_order": "none"}, "notes_on_the_results": {"notes": ["Every transition is moved up by 0.82 eV, which makes the least direct gap 5.73 eV, as in HSE06. The band gap in HSE06 is 5.64 eV, and without phonons nothing is absorbed between the two.", "The transition across r²SCAN's least direct gap, at Γ, is weak: its Kane energy 2|p|²/m is 0.07 eV, as a mean over polarisations (0.10 across c and 0.00 along c). That is summed over the 2 transitions within about 0.03 eV of the lowest. The first transition at that point whose mean Kane energy is 1 eV or more lies 0.17 eV higher.", "The polarisations' onsets lie close together: their spread, from where one reaches 1 per μm to where all do, is 0.02 eV.", "Up to 13 eV, the mean ε₂, smoothed by 0.1 eV, has 5 peaks, of which the lowest in energy and the most prominent are 4.5 at 7.1 eV, 4.8 at 8.4 eV, 4.6 at 9.1 eV and 4.3 at 9.8 eV.", "Spin–orbit coupling, which is left out, narrows the least direct gap by 0.05 eV, and may move the onsets by as much."]}, "run_times": {"this_property": ["HSE06 single point with band energies (14 atoms, 18 k-points, bands at 3 k-points): 21 s on 16 vCPUs (Intel Xeon).", "r²SCAN single point with independent-particle optics, 2 runs (14 atoms, 72 k-points): 14 s (1 k-point for the optics, 57 empty bands) and 12 min (81 empty bands, k·p interpolation between the k-points) on 4 vCPUs (AMD EPYC).", "Together these used 53 vCPU-minutes."]}}